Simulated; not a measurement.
{"formula": "BaP10", "space_group": "Cmc2_1", "property": "point defect", "of": {"defect": "Si on P's site", "site": ["P", "4a", 0, 0.4087, 0.2234]}, "method": {"name": "r²SCAN supercell at one k-point, searched from several starting structures in PBEsol, corrected for its size, and set against HSE06's band edges", "program": "VASP 6.6.1, with our DFT code for the band edges and the permittivity, and pydefect 0.10.1 for the correction", "known_error": "Twenty-four acceptors' levels were 0.26 eV from measured ones on average, and mostly too deep; formation energies were 0.5 eV off for Schottky and Frenkel pairs, nearly all in halides, and a like calculation of neutral oxygen vacancies was 0.8 eV off."}, "notes": ["The remaining notes are on the crystal's structure and ground state.", "The gap in r²SCAN is typically 20 to 30% too narrow, by our tests."], "caution": "Some of these results are doubtful; see the notes after them.", "structure": {"cell": {"a": 6.485, "b": 12.864, "c": 12.119}, "sites": [["Ba", "4a", 0, 0.1868, 0], ["P", "4a", 0, 0.0682, 0.4482], ["P", "4a", 0, 0.0907, 0.726], ["P", "4a", 0, 0.1879, 0.5779], ["P", "4a", 0, 0.3901, 0.4005], ["P", "4a", 0, 0.4087, 0.2234], ["P", "4a", 0, 0.4471, 0.9404], ["P", "8b", 0.2453, 0.3746, 0.8409], ["P", "8b", 0.2496, 0.0228, 0.1906]], "relaxed_in": "r²SCAN", "starting_structure": "a calculated one from the Materials Project"}, "values": {"host_band_gap_eV": 1.95, "stable_charges": [1, 0, -1], "further_charges_may_be_stable": true, "transition_levels": [{"charges": "+1/0", "above_valence_band_eV": 0.7, "below_conduction_band_eV": 1.24}, {"charges": "0/-1", "above_valence_band_eV": 0.94, "below_conduction_band_eV": 1.0}], "formation_energy_with_fermi_level_at_valence_band_top_eV": {"+1": 0.59, "0": 1.29, "-1": 2.23}, "formation_energy_with_fermi_level_in_mid_gap_eV": 1.26, "growth_for_these_energies": {"favours_the_defect": "most", "chemical_potentials_from_elements_at_0_K_eV": {"Si": -0.41, "P": -0.04}, "in_equilibrium_with": ["solid Ba₃P₁₄ from the Materials Project", "solid BaSi₇P₁₀ from OQMD"]}, "unpaired_electrons": {"+1": 0, "0": 1, "-1": 0}, "capture_of_a_carrier": {"charge_before": 0, "captures": "electron", "zero_phonon_line_eV": 1.01, "relaxation_energy_eV": 0.39, "mean_phonon_energy_meV": 25, "huang_rhys_factor": 15.7, "classical_barrier_to_nonradiative_capture_eV": 0.24, "emission_peak_if_radiative_eV": 0.61, "emission_width_at_300_K_eV": 0.35}}, "ground_state": {"method": "r²SCAN", "program": "our DFT code", "energy_above_hull_meV_per_atom": 0, "magnetic_order": "none"}, "notes_on_the_results": {"notes": ["Charges from +3 to −1 were calculated, in a supercell of 66 atoms whose images lie 11.7 Å apart. There, at one mean-value k-point, away from Γ, VASP relaxed 21 defect structures with PBEsol, and then, with r²SCAN, the best at each charge that the defect held. A relaxation stops, often at its first step in the second functional, once it is predicted to gain under 4 meV more in the first or 8 meV in the second, and that gain is counted. One that runs out of steps may have up to 50 meV left. The size correction (after Kumagai and Oba) uses a static permittivity of 10.1 to 14.3 by axis. Of three sites it is on the one that is lowest at a charge of −1, by 0.15 and 0.62 eV in PBEsol. Its other charges were started only there, and on another site its levels may differ. Of the eight sites that P has, only three were calculated.", "Aligned by the mean electrostatic potential, HSE06's valence-band top lies 0.31 eV below r²SCAN's, and its conduction-band bottom 0.15 eV above r²SCAN's, whose gap is 1.49 eV with the supercell's settings. Unless it is said below, a deep level stays put while those edges move, so its depth changes by that edge's shift.", "At a charge of −1, it has 3 P at 2.26 to 2.32 Å, where P had 3 P at 2.16 to 2.22 Å. At a charge of 0, with one unpaired electron and 40% of the atoms' spin on one Si, it has 3 P at 2.25 to 2.29 Å, where P had 3 P at 2.16 to 2.22 Å, and lies 0.3 Å off the site. At a charge of +1, it has 4 P at 2.26 to 2.64 Å, where P had 3 P at 2.16 to 2.22 Å, and lies 0.9 Å off the site, and one P atom has moved 0.9 Å towards the defect's site.", "At a charge of +3 it or the atoms near it can rearrange, but the best such structure that was found seems to miss being stable by 0.70 eV (which isn't settled) where it comes nearest: it has 4 P at 2.26 to 2.43 Å, where P had 3 P at 2.16 to 2.22 Å, and lies 1.3 Å off the site, and one P atom has moved 1.4 Å towards the defect's site.", "At a charge of 0 the defect can capture an electron from the conduction-band bottom, which frees 1.01 eV. The atoms then move, by 4.1 amu^½ Å in mass-weighted distance, and give 0.39 eV to phonons, so the emission peaks at 0.61 eV. Of that relaxation, 0.06 eV is the correction for the cell's size, mostly for the ions' polarisation beyond it. The motion and its forces are only those within the cell. By the forces that set off that motion, the phonons' mean energy is 25 meV, and so the Huang–Rhys factor is 16. That makes the band 0.23 eV wide at half its height in the cold, and 0.35 eV at 300 K. The two states' parabolas cross 0.24 eV up, which is the classical barrier to capture without light. Any error in HSE06's gap passes into these energies. Stiff modes rule the phonons' mean energy, so the Huang–Rhys factor is a lower bound. In our tests in GaN, this method's emission peaks were 0.15 to 0.9 eV too low.", "This method gives each carrier all of its band edge's move from r²SCAN to HSE06, or none of it, though a carrier may really take a part. Carriers in a wide orbital are given all of it, which raises the calculated state by 0.6 eV at a charge of +3 and 0.3 eV at +2, and may be too much. So the energy at a charge of +3 or +2 turns on that, and isn't settled.", "These numbers aren't settled, and are only for information. With the Fermi level at the valence-band top, the formation energy came out at 1.29 eV at a charge of +3 and 0.84 eV at +2.", "The charge 0 is stable by only 0.12 eV, which is within this method's error, so it may not be stable at all. Only the nearest neighbours are listed, so longer bonds may be left out."]}, "run_times": {"this_property": ["Our DFT code, r²SCAN single point (22 atoms, 24 k-points): 17 s on 4 vCPUs (Intel Xeon 6975P-C).", "Our DFT code, HSE06 single point with band energies (22 atoms, 75 k-points, bands at 5 k-points): 7.6 min on 32 vCPUs (Intel Xeon).", "Our DFT code, r²SCAN single point with band energies (22 atoms, 75 k-points, bands at 4 k-points): 14 s on 4 vCPUs (AMD EPYC 9R45).", "Our DFT code, r²SCAN DFPT Γ-point phonons, permittivity and Born charges with their ground state (22 atoms, 48 k-points, further k-points of its own for the field's response): 2.4 min on 16 vCPUs (AMD EPYC).", "pydefect, finite-size charge corrections, 24 runs: 2 to 3 s each on 4 vCPUs (AMD EPYC), summing to 55 s.", "Its runs, timed or not, include those on the perfect crystal, and any on an element, but not those behind its hull of competing phases."]}}